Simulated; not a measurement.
{"formula": "Zr2InC", "space_group": "P6_3/mmc", "property": "optical response and colour of a metal", "method": {"name": "r²SCAN", "program": "dft", "known_error": "In our tests on 21 metals, its reflectance near 633 nm missed the measured one by 4 percentage points in the median, but by 19 to 28 in copper, TiN and AuAl₂, and in an earlier test by 38 in VN."}, "notes": ["The spectrum is that of independent particles, without local fields or spin–orbit coupling. The free electrons' damping isn't calculated, but taken as 0.1 eV. The transitions between bands are smeared by 0.1 eV, and their lifetimes, which would smooth peaks and dips, are left out.", "A reflectance is a flat surface's at normal incidence, and the colour is that of its mirror reflection in daylight. They and ε are means over polarisations. The film is free-standing and has that mean ε, and the sunlight is AM1.5G. The sphere is far smaller than the wavelength, and a value for a range is a mean over photon energy.", "The lowest plasmon is taken as the first energy at which ε₁ rises through zero with an ε₂ under 2, or under 5 if that zero is sharp. The strongest peak of energy loss can lie far higher. Over 8 eV ε₁ often grazes zero, so the plasmon can be many eV wide, and another zero could have counted. Its energy hasn't been tested against measurement."], "structure": {"cell": {"a": 3.363, "c": 15.028}, "sites": [["Zr", "4f", "1/3", "2/3", 0.5824], ["In", "2c", "1/3", "2/3", 0.25], ["C", "2a", 0, 0, 0]], "relaxed_in": "r²SCAN", "starting_structure": "a calculated one from the Materials Project"}, "values": {"unscreened_plasma_energy_of_free_electrons_eV": 3.84, "least_unscreened_plasma_energy_over_polarisations_eV": 1.79, "polarisation_of_plasmon_and_onset": "across c", "lowest_plasmon_eV": 15.54, "interband_onset_eV": null, "reflectance_percent": {"450 nm": 47, "550 nm": 52, "633 nm": 49, "650 nm": 50}, "permittivity_at_633_nm": {"ε1": 5.6, "ε2": 18}, "interband_ε2": {"0.5 eV": 21, "0.75 eV": 22, "1 eV": 27, "1.25 eV": 18, "1.5 eV": 19, "2 eV": 18, "3 eV": 12, "5 eV": 11}, "colour_CIELAB": {"L*": 76, "a*": -3, "b*": 4, "C*": 5}, "sunlight_absorbed_by_an_opaque_piece_percent": 48, "daylight_through_a_10_nm_film_percent": 24, "width_of_hyperbolic_range_eV": 0.0, "absorption_of_a_small_sphere_in_water_um2_per_um3": {"400 to 700 nm": 15, "700 to 1350 nm": 5.4}, "mean_interband_ε2_from_800_to_2500_nm": 21}, "ground_state": {"method": "r²SCAN", "program": "dft", "energy_above_hull_meV_per_atom": 0, "magnetic_order": "none"}, "notes_on_the_results": {"notes": ["The free electrons' plasma energy is 3.84 eV (4.5 across c and 1.8 along c). The plasmon is given for light polarised across c, where the crystal conducts best. That polarisation's ε₁ first rises through zero at 0.90 eV, but with an ε₂ of 31 that is too damped to count as a plasmon. The lowest zero that is sharp, or has little loss, is the plasmon at 15.54 eV.", "Up to 8 eV, the mean ε₂ of the transitions between bands has local peaks of 27 at 1.0 eV, 13 at 4.2 eV and 12 at 5.1 eV. For light polarised across c, the ε₂ of the transitions between bands is already over 1 at 0.3 eV, the lowest energy that is looked at, so no onset is given. A clear window, in which it stays under 1 just above the plasmon, is looked for only where the plasmon lies under 5 eV.", "At 633 nm, depending on the polarisation, it reflects 51% across c and 47% along c, a contrast of 4 points.", "The absorption of a small sphere of it in water has no strong, clear peak between 0.5 and 5 eV, but rises to 41 μm² per μm³ by 5 eV. The sphere's plasmon needs ε₁ near −3.5 and a small ε₂.", "From 0.3 eV, the lowest energy that is looked at, to 0.90 eV, ε₁ is negative for one polarisation and positive for another, and that is the widest of several such stretches. But to count as hyperbolic it has to be larger in size than ε₂ in both, and no such range is 0.05 eV wide. Within that stretch it comes nearest at 0.61 eV, where ε is −23 + 31i across c and 16 + 21i along c."]}, "run_times": {"this_property": ["r²SCAN single point with independent-particle optics (8 atoms, 507 k-points, 64 empty bands): 12 min on 4 vCPUs (AMD EPYC)."]}}